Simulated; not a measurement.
{"formula": "Mg3HfRh4", "space_group": "P4/mmm", "property": "surface energy and work function", "of": {"face": "(1 0 1)", "termination": "half a plane of Mg, with 2 Rh at 0.90 Å beneath it as cut"}, "method": {"name": "r²SCAN on a slab", "program": "dft", "known_error": "In our r²SCAN tests, work functions were 0.2 eV too low on average and up to 0.7 (37 faces of 16 crystals), and five elements' mean surface energies within 21% of measurement; compounds' are untested."}, "notes": ["The surface stress is rough: in our test on one face of a metal, it went from 0.8 to 1.9 N/m with the mesh and the thickness.", "The cut leaves half of one plane on each side, and a face that ends in a whole plane can have very different values.", "The slab is bare and stoichiometric. A learned potential (PET-OMat) chose its cut and starting positions, from which r²SCAN relaxed it. A reconstruction may have been missed, and no other thickness was tried.", "The values leave out spin–orbit coupling."], "structure": {"cell": {"a": 4.418, "c": 6.264}, "sites": [["Mg", "1a", 0, 0, 0], ["Mg", "1b", 0, 0, 0.5], ["Mg", "1c", 0.5, 0.5, 0], ["Hf", "1d", 0.5, 0.5, 0.5], ["Rh", "4i", 0, 0.5, 0.2496]], "relaxed_in": "r²SCAN", "starting_structure": "a calculated one from the Open Quantum Materials Database", "slab": {"atoms": 48, "thickness_A": 10.8, "surface_cell": {"a": 7.67, "b": 8.84, "gamma": 90.0}}}, "values": {"surface_energy_J_per_m2": 2.14, "work_function_eV": 3.87, "tensile_surface_stress_averaged_over_directions_N_per_m": 1.4, "outer_atoms_move_out_from_slab_middle_A": {"Mg": -0.01}}, "ground_state": {"method": "r²SCAN", "program": "dft", "energy_above_hull_meV_per_atom": 0, "magnetic_order": "none"}, "notes_on_the_results": {"notes": ["The cut breaks 29.5 Mg–Rh (2.71 Å), 17.7 Rh–Rh (3.12 to 3.14 Å), 8.9 Mg–Hf (3.12 to 3.13 Å), 8.9 Mg–Mg (3.12 to 3.13 Å) and 5.9 Hf–Rh (2.71 Å) bonds per nm², for the two new faces together.", "Another cut of this face gives 2.15 J/m², as the mean of its two sides.", "Another cut of this face gives 2.11 J/m², as the mean of its two sides."]}, "run_times": {"this_property": ["The learned potential PET-OMat, first guess at the structure, which DFT may not use (8 atoms): 10 s on 4 vCPUs (Intel Xeon).", "The learned potential PET-OMat, screening and relaxations of candidate slabs, 4 runs (at most 112 atoms): from 22 s (1 face) to 2.7 min (13 faces) on 16 vCPUs, summing to 4.3 min.", "r²SCAN relaxation in a fixed cell, 5 runs (cell with vacuum): from 23 s (16 atoms, 81 k-points, 4 steps) to 2.9 min (48 atoms, 25 k-points, 6 steps) on 16 vCPUs (Intel Xeon), summing to 6.0 min.", "r²SCAN single point, 4 runs: from 22 s (8 atoms, 1,859 k-points) to 90 s (8 atoms, 1,872 k-points) on 4 vCPUs (Intel Xeon), summing to 3.5 min.", "r²SCAN single point, 5 runs: from 51 s (24 atoms, 117 k-points, cell with vacuum) to 2.4 min (48 atoms, 56 k-points, cell with vacuum) on 16 vCPUs (Intel Xeon), summing to 7.6 min.", "Together these used 5.0 vCPU-hours.", "These runs were for 5 cuts of its faces together."]}}